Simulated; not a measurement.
{"material": "amorphous SiO₂/largely crystalline HfO₂ with an oxide layer of 75% Th and 25% Ba", "family": "dipole layers between amorphous silica and largely crystalline hafnia", "design": {"dopant": "Th", "codopant": "Ba", "share": 25}, "added_cations_1e14_per_cm2": {"Ba": 1.81, "Th": 5.44}, "method": "Learned potentials made this structure. NEP89 quenched the two films, and PET-MAD relaxed them, and then, with every mass set to 25 u, melted the middle of the stack at 5000 K, held it at 3200 K for 4.5 ps, cooled it to 1400 K in 9 ps and then to 100 K, and relaxed it. r²SCAN at 500 eV (PAW, Γ point, dipole correction) then relaxed it for up to 12 steps, towards 0.12 eV/Å. Atoms tagged 0 stayed where the potentials put them, and those tagged 2 moved as one body. The undoped stacks' and crystalline oxides' values were calculated beforehand in the DFT code, with the same PAW files. A threshold shift is the vacuum step of a blank, which is the same stack with a layer of HfO₂, less this stack's.", "check_against_measurements": "This method missed its check: for six elements, differences between mean shifts were 0.32 V off, where 0.25 was allowed and predicting no change gives 0.44. That supports a large change's direction, and not its size. The other quantities are unchecked. No measured shift was compared for Ba. No measured shift was compared for Th.", "limits": "There is no silicon channel, gate metal or fixed charge, and the layer was put at the interface by hand. The potentials have no explicit long-range electrostatics. PET-MAD's energies favour large dipoles more than r²SCAN's do, so it probably exaggerates differences between layers. The slab's free faces can set its gap. The melt's height is fixed by an assumed volume for each oxide, which the added thickness mostly repeats.", "note": "This is one small glass. Its step scatters from glass to glass by 0.6 to 1.2 V, depending on the layer, so only the mean of many is a prediction. A state's shares are as the DFT code divides it among the atoms, and another division would give other shares.", "zero_of_the_shifts": "The blank only adds HfO₂ to HfO₂, which should shift nothing, yet its vacuum step lies 0.26 ± 0.05 V from that of the stack with no layer, for an unknown cause. So the zero of these shifts is unsure by about that much, and those from the blank were mostly more negative than the measured ones.", "threshold_shift_of_all_cells_V": {"mean": -0.793, "standard_error": 0.072, "cells": 128, "mean_from_the_stack_with_no_layer": -0.529}, "r2SCAN": {"vacuum_step_hafnia_less_silica_eV": -0.474, "slab_gap_eV": 4.016, "highest_filled_state_shares": {"O": 0.95, "Si": 0.01, "Hf": 0.02, "Th": 0.02, "Ba": 0.0}, "lowest_empty_state_shares": {"O": 0.46, "Si": 0.01, "Hf": 0.37, "Th": 0.16, "Ba": 0.01}, "threshold_shift_V": -1.38, "largest_force_left_eV_per_angstrom": 0.897, "dopants": {"Ba": {"effective_coordination_number": 6.53, "oxygen_bond_angstrom": 2.776, "share_of_its_oxygens_on_Si": 0.62, "share_of_its_oxygens_on_Hf": 0.46}, "Th": {"effective_coordination_number": 5.37, "oxygen_bond_angstrom": 2.296, "share_of_its_oxygens_on_Si": 0.48, "share_of_its_oxygens_on_Hf": 0.52}}, "Si_O_Si_bridges": 39, "oxygens_on_one_Si": 19, "O_O_bonds": 0}, "structure_from_the_learned_potentials": {"cell_angstrom": [10.5, 10.5, 30.0], "elements": "O O O O O O O O O O Si O O Si O Si O Si Si Si O O Si O Si Si O O O O O O O O O Si Si Si Si O O O O Si Si Si Si O O O O O O Si O Si Si Si O Si Si O O O Si O O O O O O O Hf O O Hf O O O Hf Hf O Hf O Hf Hf Hf Hf O Hf O O Hf O O O Hf Hf Hf O O O O O O O O O O O O Hf Hf O Hf Hf O O O Hf O O Hf O O O O O Hf O O O O O O Hf O O Hf O O O O Hf Th Ba O Th O Th O Th O Ba Th O O O O Th O O O O O O", "tags": "0000001010011001100101110011100000010111111100110101001010111010101111111112112222111122112121221122222111122212112212111111212121221221221122221111111111111111111111", "positions_angstrom": [[5.554, 1.892, 6.417], [6.562, 4.452, 5.909], [10.26, 9.547, 7.855], [0.335, 1.472, 8.974], [4.855, 10.169, 7.782], [3.696, 0.195, 5.441], [8.758, 0.07, 9.809], [0.95, 10.071, 5.528], [0.081, 4.303, 12.388], [6.982, 8.707, 7.883], [5.445, 3.518, 6.712], [7.596, 0.347, 14.955], [6.103, 9.606, 10.059], [2.313, 3.588, 6.345], [0.058, 5.784, 8.12], [3.55, 7.058, 9.846], [3.573, 5.781, 15.932], [0.138, 5.9, 6.506], [1.889, 1.726, 8.577], [3.661, 5.036, 17.42], [4.656, 7.613, 8.687], [0.492, 6.43, 10.821], [10.241, 5.878, 12.166], [4.275, 2.113, 12.249], [2.177, 0.62, 5.901], [10.296, 10.442, 9.183], [7.551, 10.211, 12.135], [1.542, 2.408, 12.174], [8.019, 2.517, 12.43], [8.821, 9.131, 5.824], [3.919, 3.954, 6.254], [5.776, 3.847, 8.302], [0.394, 7.495, 6.156], [2.238, 0.575, 7.51], [6.264, 9.827, 5.641], [3.225, 9.757, 16.441], [7.304, 8.705, 6.269], [1.25, 3.564, 13.384], [0.923, 5.547, 9.479], [0.544, 4.039, 9.875], [0.673, 9.832, 10.383], [4.221, 6.247, 11.08], [2.818, 8.365, 10.446], [4.929, 6.253, 12.554], [7.601, 5.665, 6.352], [6.919, 4.729, 9.106], [1.864, 9.284, 11.395], [1.716, 9.638, 17.046], [7.612, 5.646, 7.974], [2.464, 6.05, 9.164], [9.173, 5.46, 5.905], [1.238, 8.628, 12.703], [2.057, 3.175, 7.893], [10.387, 9.056, 6.312], [2.762, 0.042, 11.863], [5.102, 0.3, 6.298], [0.942, 2.313, 15.568], [5.566, 8.991, 8.648], [5.114, 4.836, 13.312], [2.9, 1.623, 11.576], [7.634, 9.633, 10.651], [7.103, 7.134, 5.815], [5.876, 0.204, 18.594], [1.957, 2.213, 5.479], [7.456, 6.675, 11.257], [1.336, 4.87, 5.995], [8.133, 8.068, 10.737], [10.448, 6.586, 13.574], [6.427, 6.992, 12.461], [7.945, 3.645, 9.708], [2.766, 1.727, 9.929], [2.633, 9.519, 19.539], [3.935, 3.853, 14.652], [4.852, 9.884, 20.747], [1.262, 4.428, 20.637], [1.224, 7.315, 23.026], [8.364, 7.087, 20.782], [7.854, 2.25, 17.167], [8.224, 5.95, 24.502], [9.975, 4.65, 24.131], [4.727, 2.066, 23.029], [4.727, 5.947, 24.498], [1.318, 3.003, 19.026], [9.983, 1.734, 18.824], [8.799, 0.684, 16.474], [8.41, 8.474, 19.135], [6.473, 9.899, 24.128], [6.477, 4.654, 24.129], [0.062, 0.951, 15.538], [8.406, 3.164, 18.988], [6.473, 8.427, 22.736], [7.767, 4.994, 18.059], [1.224, 2.065, 23.03], [4.57, 6.914, 20.778], [1.223, 8.755, 24.551], [8.222, 0.697, 24.506], [1.242, 8.306, 18.403], [10.004, 5.673, 20.385], [9.972, 9.901, 24.129], [2.975, 3.176, 22.745], [9.975, 3.177, 22.743], [8.221, 8.756, 24.548], [4.728, 3.507, 24.556], [3.068, 1.973, 18.913], [2.883, 7.189, 18.816], [6.407, 2.81, 19.315], [8.364, 6.957, 15.675], [4.721, 0.697, 24.501], [9.975, 8.426, 22.739], [2.974, 8.428, 22.739], [2.292, 2.496, 14.587], [8.224, 7.315, 23.024], [3.153, 0.695, 20.455], [1.165, 7.043, 20.833], [4.724, 7.315, 23.024], [2.976, 4.65, 24.131], [8.386, 4.486, 20.611], [1.225, 5.946, 24.5], [8.024, 9.967, 20.369], [6.388, 0.878, 20.416], [8.626, 9.468, 17.372], [2.484, 4.753, 18.514], [2.707, 5.888, 20.362], [1.216, 1.58, 20.806], [8.225, 3.508, 24.556], [9.911, 7.0, 18.668], [9.972, 5.898, 22.544], [10.389, 9.366, 19.542], [8.225, 2.064, 23.031], [4.127, 7.215, 13.526], [1.224, 3.504, 24.559], [2.967, 0.649, 22.545], [8.282, 1.882, 20.841], [2.974, 5.9, 22.545], [9.97, 0.648, 22.546], [4.534, 8.537, 19.31], [4.724, 8.755, 24.552], [6.472, 0.649, 22.545], [9.858, 0.54, 20.454], [4.715, 1.92, 21.009], [1.221, 0.696, 24.503], [6.476, 5.899, 22.541], [6.477, 3.177, 22.742], [2.973, 9.902, 24.129], [9.522, 2.811, 10.885], [9.168, 8.858, 13.87], [5.504, 2.597, 14.906], [6.356, 1.437, 13.233], [3.198, 9.039, 15.006], [6.509, 5.617, 19.97], [0.927, 7.063, 16.512], [2.115, 7.222, 14.467], [6.494, 7.759, 18.878], [5.861, 7.407, 15.921], [5.343, 1.936, 17.355], [4.939, 5.48, 18.278], [0.12, 3.415, 14.626], [10.157, 4.359, 18.696], [8.664, 5.745, 11.765], [9.618, 5.654, 16.682], [3.831, 0.729, 16.326], [4.294, 8.855, 17.318], [6.568, 5.818, 10.228], [3.93, 3.59, 16.702], [2.321, 4.786, 13.591], [1.14, 2.924, 17.005]]}, "structure_after_r2SCAN": {"cell_angstrom": [10.5, 10.5, 30.0], "elements": "O O O O O O O O O O Si O O Si O Si O Si Si Si O O Si O Si Si O O O O O O O O O Si Si Si Si O O O O Si Si Si Si O O O O O O Si O Si Si Si O Si Si O O O Si O O O O O O O Hf O O Hf O O O Hf Hf O Hf O Hf Hf Hf Hf O Hf O O Hf O O O Hf Hf Hf O O O O O O O O O O O O Hf Hf O Hf Hf O O O Hf O O Hf O O O O O Hf O O O O O O Hf O O Hf O O O O Hf Th Ba O Th O Th O Th O Ba Th O O O O Th O O O O O O", "tags": "0000001010011001100101110011100000010111111100110101001010111010101111111112112222111122112121221122222111122212112212111111212121221221221122221111111111111111111111", "positions_angstrom": [[5.554, 1.892, 6.417], [6.562, 4.452, 5.909], [10.26, 9.547, 7.855], [0.335, 1.472, 8.974], [4.855, 10.169, 7.782], [3.696, 0.195, 5.441], [8.75, 0.05, 9.773], [0.95, 10.071, 5.528], [-0.093, 4.285, 12.333], [6.982, 8.707, 7.883], [5.445, 3.518, 6.712], [7.382, 0.348, 15.048], [6.129, 9.624, 10.06], [2.313, 3.588, 6.345], [0.058, 5.784, 8.12], [3.504, 7.147, 9.815], [3.065, 5.963, 15.923], [0.138, 5.9, 6.506], [1.889, 1.726, 8.577], [3.56, 5.02, 17.124], [4.656, 7.613, 8.687], [0.391, 6.4, 10.798], [10.134, 5.882, 12.146], [3.927, 2.355, 12.37], [2.177, 0.62, 5.901], [10.296, 10.442, 9.183], [7.733, 9.927, 12.143], [1.261, 2.327, 12.096], [8.008, 2.21, 12.319], [8.821, 9.131, 5.824], [3.919, 3.954, 6.254], [5.776, 3.847, 8.302], [0.394, 7.495, 6.156], [2.238, 0.575, 7.51], [6.264, 9.827, 5.641], [3.024, 9.906, 16.228], [7.304, 8.705, 6.269], [1.084, 3.551, 13.315], [0.906, 5.539, 9.488], [0.602, 4.017, 9.854], [0.66, 9.902, 10.4], [4.095, 6.479, 11.158], [2.81, 8.539, 10.239], [4.885, 6.553, 12.576], [7.601, 5.665, 6.352], [6.919, 4.729, 9.106], [1.877, 9.301, 11.329], [1.657, 9.959, 17.124], [7.612, 5.646, 7.974], [2.437, 6.09, 9.192], [9.173, 5.46, 5.905], [1.266, 8.486, 12.513], [2.057, 3.175, 7.893], [10.387, 9.056, 6.312], [2.733, 0.07, 11.892], [5.102, 0.3, 6.298], [0.737, 2.323, 15.46], [5.566, 8.991, 8.648], [4.974, 5.113, 13.321], [2.696, 1.653, 11.594], [7.694, 9.526, 10.601], [7.103, 7.134, 5.815], [6.839, 0.547, 17.975], [1.957, 2.213, 5.479], [7.392, 6.691, 11.176], [1.336, 4.87, 5.995], [8.098, 7.96, 10.447], [10.413, 6.542, 13.559], [6.389, 7.172, 12.341], [7.95, 3.656, 9.675], [2.737, 1.735, 9.952], [2.511, 9.272, 19.468], [3.932, 3.587, 14.05], [4.901, 9.954, 19.848], [1.149, 4.366, 20.405], [1.098, 7.267, 22.735], [8.222, 7.042, 20.501], [7.876, 2.659, 16.763], [8.097, 5.902, 24.211], [9.848, 4.602, 23.84], [4.6, 2.018, 22.738], [4.6, 5.899, 24.207], [1.3, 2.948, 18.84], [9.7, 1.567, 18.445], [8.638, 0.747, 16.654], [8.264, 8.458, 18.906], [6.346, 9.851, 23.837], [6.35, 4.606, 23.838], [-0.243, 1.027, 15.477], [8.314, 3.204, 18.723], [6.346, 8.378, 22.445], [7.725, 5.15, 17.863], [1.097, 2.017, 22.739], [4.409, 6.826, 20.478], [1.096, 8.707, 24.26], [8.096, 0.649, 24.214], [1.044, 8.361, 18.144], [9.873, 5.662, 20.123], [9.846, 9.853, 23.838], [2.849, 3.128, 22.453], [9.848, 3.128, 22.452], [8.095, 8.708, 24.257], [4.601, 3.459, 24.264], [2.948, 1.797, 18.624], [2.574, 7.019, 18.48], [6.265, 3.012, 19.008], [8.286, 6.854, 15.446], [4.594, 0.649, 24.21], [9.848, 8.378, 22.448], [2.848, 8.38, 22.448], [2.038, 2.43, 14.429], [8.097, 7.266, 22.732], [3.08, 0.568, 20.136], [1.022, 6.978, 20.606], [4.597, 7.267, 22.733], [2.849, 4.602, 23.84], [8.269, 4.454, 20.375], [1.098, 5.898, 24.208], [7.926, 9.919, 20.196], [6.365, 0.926, 20.013], [8.813, 9.291, 17.127], [2.651, 4.501, 18.398], [2.546, 5.809, 20.123], [1.075, 1.535, 20.493], [8.098, 3.459, 24.264], [9.814, 6.958, 18.441], [9.845, 5.85, 22.252], [10.263, 9.292, 19.417], [8.098, 2.016, 22.739], [4.231, 7.574, 13.609], [1.097, 3.456, 24.267], [2.84, 0.601, 22.253], [8.168, 1.886, 20.54], [2.848, 5.851, 22.253], [9.843, 0.6, 22.254], [4.262, 8.261, 18.896], [4.597, 8.707, 24.261], [6.345, 0.601, 22.253], [9.725, 0.485, 20.195], [4.626, 1.83, 20.704], [1.095, 0.648, 24.212], [6.349, 5.851, 22.25], [6.35, 3.129, 22.45], [2.846, 9.854, 23.838], [9.512, 2.77, 10.815], [9.444, 8.899, 14.333], [5.631, 2.588, 14.533], [6.475, 1.061, 13.205], [2.479, 9.308, 14.849], [6.401, 5.577, 19.69], [0.645, 7.39, 16.232], [2.096, 7.238, 14.346], [6.353, 7.77, 18.598], [5.868, 7.148, 15.844], [5.494, 2.082, 16.894], [4.866, 5.635, 17.868], [-0.033, 3.518, 14.592], [10.089, 4.282, 18.488], [8.554, 5.788, 11.792], [9.591, 5.633, 16.461], [3.946, 0.706, 16.037], [4.08, 8.852, 16.991], [6.461, 5.758, 10.238], [3.984, 3.713, 16.199], [2.237, 4.694, 13.342], [1.071, 2.934, 16.865]]}, "run_times": ["melt and quench of 2 cells with the learned potential PET-MAD, 64 runs (166 atoms): 2,287 to 4,981 s each on 4 vCPUs (AMD EPYC, Intel Xeon).", "r²SCAN relaxation, 128 runs (166 atoms): 161 to 1,592 s each on 16 vCPUs (AMD EPYC, Intel Xeon).", "HSE06 single point, 4 runs (166 atoms): 442 to 631 s each on 16 vCPUs (AMD EPYC)."]}